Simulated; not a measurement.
{"formula": "HoAu3", "space_group": "Pmmn", "property": "relaxed structure and ground state", "method": {"name": "vdW-DF-cx", "program": "VASP 6.6.1", "in_general": "The crystal is relaxed with density functional theory in VASP, a plane-wave PAW code, using vdW-DF-cx, a nonlocal van der Waals functional, with spin. DFT starts from a learned potential's guess (PET-MAD or PET-OMat) where that lies near the starting structure, and from the starting structure too where the guess goes far. A few collinear magnetic orders are tried wherever a moment survives, and the relaxation keeps the starting symmetry unless such an order lowers it. All this is at 0 K, for perfectly ordered crystals, without zero-point energy, spin–orbit coupling or a Hubbard U. VASP gives the energies, forces and stresses, and our own optimiser moves the atoms and the cell, with the stress corrected for the finite cutoff.", "caveats": ["Holding 4f in the core can leave false steps in formation energy against La and Lu, which keep it in the valence. We haven't measured them in vdW-DF-cx. A frozen 4f shell overstates the lanthanides' contraction. In our r²SCAN tests against measured cells, insulators' volumes were typically 2% too large with Pr or Nd and 1 to 2% too small with Dy to Tm, against 0.5% too large with Y, La or Lu.", "Our PAW files hold the 4f electrons of Ho in the core, as those of a trivalent ion, so its 4f moments and levels are left out unless a method treats that shell by name."]}, "notes": ["Ho is calculated as trivalent, with its 4f electrons held in the core, so their moment and levels are left out.", "Holding 4f in the core can leave false steps in formation energy against La and Lu, which keep it in the valence. We haven't measured them in vdW-DF-cx. A frozen 4f shell overstates the lanthanides' contraction. In our r²SCAN tests against measured cells, insulators' volumes were typically 2% too large with Pr or Nd and 1 to 2% too small with Dy to Tm, against 0.5% too large with Y, La or Lu."], "structure": {"origin_choice": 2, "cell": {"a": 4.963, "b": 6.027, "c": 5.085}, "sites": [["Ho", "2a", 0.25, 0.25, 0.1566], ["Au", "2b", 0.25, 0.75, 0.1656], ["Au", "4e", 0.25, -0.0056, 0.6616]], "relaxed_in": "vdW-DF-cx", "starting_structure": "a measured one from the Crystallography Open Database", "before_relaxation": {"space_group": "Pmmn", "origin_choice": 2, "cell": {"a": 4.966, "b": 6.06, "c": 5.086}, "sites": [["Ho", "2a", 0.25, 0.25, 0.155], ["Au", "2b", 0.25, 0.75, 0.155], ["Au", "4e", 0.25, 0, 0.655]]}}, "values": {"volume_Å3_per_atom": 19.01, "density_g_per_cm3": 16.51, "formation_energy_eV_per_atom": -0.765, "band_gap_eV": 0.0, "magnetic_order_without_4f_moments": "none"}, "measured": ["Measured at an unlisted temperature: a = 4.966 Å, b = 6.060 Å and c = 5.086 Å (McMasters et al., Journal of the Less Common Metals, 1971; COD 1510499). The relaxed volume is 0.6% smaller. In the measured cell, the relaxed fractional coordinates put every atom within 0.06 Å of its measured place."], "notes_on_the_results": {"notes": ["Relaxed HoAu₃: space group Pmmn, 8 atoms in the primitive cell, 19.01 Å³ per atom, 16.51 g/cm³", "Neighbours: Ho has 12 Au at 2.95 to 3.03 Å [anticuboctahedron]. Au1 has 8 Au (2 at 2.92, 2 at 2.96 and 4 at 3.05 Å) and 4 Ho (2 at 2.97 and 2 at 3.01 Å) [anticuboctahedron]. Au2 has 8 Au at 2.92 to 3.08 Å and 4 Ho (1 at 2.95, 1 at 2.99 and 2 at 3.03 Å) [anticuboctahedron].", "Formation energy: −0.765 eV per atom, from hcp Ho (space group P6_3/mmc) and fcc Au (space group Fm-3m).", "Magnetism: no moments. No lower state came from starting with parallel spins. Ho's 4f moment is left out, since its 4f electrons are held in the core.", "Band gap (vdW-DF-cx): none, so it is a metal. The density of states at the Fermi level, averaged over about 0.1 eV, is 0.32 per eV per atom."]}, "run_times": {"this_calculation": ["VASP, vdW-DF-cx single point, 4 runs (8 atoms): from 48 s (36 k-points, spin-polarised, light settings) to 1.9 min (150 k-points, spin-polarised, light settings) on 16 vCPUs, summing to 5.2 min.", "The learned potential PET-OMat, finite-difference Hessian to precondition DFT's relaxation, 2 runs (8 atoms): 9 to 11 s each on 4 vCPUs (AMD EPYC).", "VASP, vdW-DF-cx relaxation, 2 runs (8 atoms): 3.8 min (120 k-points, 4 steps) and 4.4 min (300 k-points, 3 steps) on 16 vCPUs (AMD EPYC).", "VASP, vdW-DF-cx single point with band energies (8 atoms, 300 k-points, bands at 170 k-points): 2.8 min on 16 vCPUs (AMD EPYC).", "Together these used 4.3 vCPU-hours."]}}